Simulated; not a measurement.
{"reaction": "[Co(H₂O)₆]²⁺ + C₃H₆NO₂⁻ ⇌ [Co(C₃H₆NO₂)(H₂O)₄]⁺ + 2 H₂O", "what": "Binding of C₃H₆NO₂⁻, to give Co(II) with 1 × β-alaninate, at a net charge of +1", "ligand": {"name": "β-alaninate", "as_a_neutral_molecule": "C₃H₇NO₂", "SMILES_without_its_movable_protons,_and_with_its_donors_numbered": "[NH2:1]CCC([O-:2])=[O:3]"}, "about": "An equilibrium in water at 25 °C and infinite dilution, of the sort that decides what wet etches, cleans and polishes dissolve and keep in solution. A complex here has one central atom, and is given in its lowest form found, with whatever number of bound waters that has. Ions and ligands are crossed to fill series, so many of these species would really precipitate, polymerise or react further, or form too slowly to be seen, and none of that is considered.", "series": ["Binding of C₃H₆NO₂⁻, to give M(II) with 1 × β-alaninate, at a net charge of +1", "Binding of L, with a charge of −1, to give Co(II) with 1 × L, at a net charge of +1", "Binding of C₃H₆NO₂⁻, to give Co(II) with n × β-alaninate, at a net charge of +2 − n"], "method": {"solvent": "There are two models of the water, both inside a continuum. The fuller one gives each solute 12 explicit outer waters, beyond any that are bound to its centre. The other has no outer waters. The continuum has no hydrogen bonds, and hydrates small or highly charged ions too weakly, so without outer waters a reaction that neutralises charge is often too favourable by many powers of ten.", "structures": "The learned potential OrbMol-v2, with a cheap continuum and corrections from DFT, searched the number of bound waters, the donors, the protons' places, the shape and the conformation. The lowest forms were then relaxed in B3LYP-D4 by PySCF, in C-PCM water with SMD's radii, with def2-SVP on H to F, def2-TZVP on heavier atoms (less the main groups' f functions), and diffuse functions on N, chalcogens and halogens. They were ranked by their free energy in ωB97M-V, the main method, less 8 kJ/mol for each bound water, which is our estimate of its gain from outer waters. The lowest was given outer waters, as were any close second and any likely form with one or two more bound waters, which may last only among outer ones. The lowest of those was then taken, by that method and the potential's vibrations, or by DFT's own where those were in doubt. It's used in every method. The model with no outer waters uses the form from which that cluster was begun, which needn't be its own lowest. Except under its clusters, a species is described below as it is with no outer waters.", "outer_waters": "The learned potential searched about 250 arrangements of the outer waters on that form, and B3LYP-D4 relaxed the whole of the likeliest cluster in which the solute keeps its protons and ligands. Its vibrations are from one-sided differences of DFT's forces, less the potential's estimate of their anharmonic error. A solute X has the chemical potential of X(H₂O)₁₂, less that of (H₂O)₁₂ at a twelfth of the liquid's concentration. One minimum so stands for the liquid's many arrangements. Bound waters may come off as it relaxes, which leaves more than 12 outer ones, and those further ones are subtracted at water's own chemical potential. The solute's conformation isn't searched again among the waters, so it may keep an inner hydrogen bond that they would really open. A free ligand, or an ion with only water's ligands, usually has the mean of two or three independent searches. Any CCSD(T) value with outer waters is ωB97M-V's, plus what CCSD(T) changes in the reaction without them, in which each proton is for this counted as H₃O⁺ less H₂O. There is none if a species has another form among the waters.", "free_energies": "All methods share the terms for nuclear motion: a rigid rotor with B3LYP-D4's unscaled harmonic vibrations, from differences of its forces, with Grimme's free-rotor entropy for modes under about 100 cm⁻¹. Small imaginary wavenumbers, which waters' nearly free turns often give, count as real. The terms include the spin's multiplicity and the symmetry number, which for a complex and its clusters is that of its donors on the nearest ideal polyhedron, halved if it's chiral and its ligand isn't. A linear complex has the whole molecule's, if that is larger. Other forms, conformers and orbital degeneracy aren't counted. Solutes are at 1 mol/L, and water is the pure liquid.", "energies": "Final energies are single points by PySCF, in the def2-TZVPD basis with density fitting, in SMD's continuum of water at 25 °C, with SMD18's radii for Br and I and at least 2 Å for each metal. Elements past Kr have def2's scalar-relativistic core potentials, and there is no other relativity, no spin–orbit coupling and no counterpoise correction. The second continuum is C-PCM, with 1.2 times the van der Waals radii (1.32 Å for H, and at least 2.4 Å for metals) and no surface tensions. The values in a vacuum are on the same structures. There most ions with two or more negative charges don't bind their last electrons, which only the basis holds in. Open shells are unrestricted. Several fillings of the centre's open shell were tried where its levels lie close.", "water": "With outer waters, a water molecule's chemical potential is the step from (H₂O)₁₂ to (H₂O)₁₃, by the means of about 16 searches of each. Without them, it's that of one molecule in the continuum, at 55.34 mol/L.", "properties": "Charges, spins and Wiberg's bond orders are of ωB97M-V's orbitals in SMD, in intrinsic atomic orbitals that are built on the free atoms' Hartree–Fock orbitals. The frontier levels are that calculation's too, where the lowest empty one is often a diffuse state, and the dipole is about the centre of mass.", "tests": "Of 464 species that were searched again with twice the starts, 13 came out over 14 kJ/mol lower with outer waters, which is 2.5 powers of ten in a constant, and 13 as much higher. The largest fall was 25 kJ/mol. Of 925 searches of outer waters on ions that had several, 1 ended over 25 kJ/mol above their middle one, or the lower of two. Such a stray is left out, but wouldn't be noticed in a complex with a ligand, which nearly always has only one. In 189 reactions with no outer waters, ωB97M-V/def2-QZVPPD was 2.9 kJ/mol from the main method on average (4.2% of their free energies' mean size). In 189 reactions with no outer waters, ωB97M-V by Psi4 was 0.9 kJ/mol from the main method on average (1.3% of their free energies' mean size).", "runs": "The runs below include those on rival forms, whose warnings needn't apply to the forms that are used."}, "results": [{"model": "with 12 outer waters", "equation": "[Co(H₂O)₆]²⁺ + C₃H₆NO₂⁻ ⇌ [Co(C₃H₆NO₂)(H₂O)₄]⁺ + 2 H₂O", "known_error": "Against 553 binding constants that were measured, or follow from measured constants, ωB97M-V's values with 12 outer waters were 2.5 powers of ten off on average (50% of their mean size), with a mean error of +1.8. The other methods' average misses were: PBE0-D3(BJ) 3.3, r²SCAN-D4 2.9, CCSD(T) 2.5 (on 131). Between like-charged cases that differ only in the ion or the ligand, the 2741 changes were off by 67% of their measured mean size, and 92% of the 1754 of a power of ten or more had the right sign. Within one oxidation state, the 2708 changes were off by 67% of their measured mean size, and 92% of the 1736 of a power of ten or more had the right sign. The check of ωB97M-V, whose marks were 2 powers of ten, 50% and 85%, was missed. For the 172 with a ligand that we class, like this one, as binding by two donors, the mean error was +2.3, with a standard deviation of 1.8. For the 137 with this case's charges, the mean error was +1.3, with a standard deviation of 2.0. For the 52 with this ion, the mean error was +2.8, with a standard deviation of 2.4. Too few have this ligand to give an error for those.", "scatter": "Independent searches of one solute's outer waters scatter by about 6 kJ/mol, which here is a standard deviation of about 1.3 in the value.", "log₁₀ K of binding": {"ωB97M-V": 7.4, "PBE0-D3(BJ)": 8.7, "r²SCAN-D4": 8.0}, "agreement": "The 3 methods agree in sign, and span 1.3, or 18% of ωB97M-V's value. They share the structures and the model of the water, whose errors aren't in that spread."}, {"model": "with no outer waters", "equation": "[Co(H₂O)₆]²⁺ + C₃H₆NO₂⁻ ⇌ [Co(C₃H₆NO₂)(H₂O)₄]⁺ + 2 H₂O", "known_error": "Against 553 binding constants that were measured, or follow from measured constants, ωB97M-V's values with no outer waters were 9.3 powers of ten off on average (185% of their mean size), with a mean error of +9.3. The other methods' average misses were: PBE0-D3(BJ) 10.0, r²SCAN-D4 10.1, LC-ωPBE-D3(BJ) 10.4, CCSD(T) 9.1 (on 188). Between like-charged cases that differ only in the ion or the ligand, the 2741 changes were off by 121% of their measured mean size, and 93% of the 1754 of a power of ten or more had the right sign. Within one oxidation state, the 2708 changes were off by 120% of their measured mean size, and 93% of the 1736 of a power of ten or more had the right sign. The check of ωB97M-V, whose marks were 2 powers of ten, 50% and 85%, was missed. For the 172 with a ligand that we class, like this one, as binding by two donors, the mean error was +9.8, with a standard deviation of 4.6. For the 137 with this case's charges, the mean error was +7.7, with a standard deviation of 4.2. For the 52 with this ion, the mean error was +7.8, with a standard deviation of 5.1. Too few have this ligand to give an error for those.", "log₁₀ K of binding": {"ωB97M-V": 12.7, "PBE0-D3(BJ)": 13.4, "r²SCAN-D4": 13.2, "LC-ωPBE-D3(BJ)": 14.4}, "agreement": "The 4 methods agree in sign, and span 1.7, or 13% of ωB97M-V's value. They share the structures and the model of the water, whose errors aren't in that spread.", "in_another_continuum": {"ωB97M-V in C-PCM": 17.2}}], "free_energy's_parts_kJ_per_mol": {"ωB97M-V energy in a vacuum": -839.7, "ωB97M-V SMD solvation": 773.3, "B3LYP-D4 nuclear motion, with spin and symmetry": -6.0, "total with no outer waters": -72.4, "ωB97M-V change to the model with outer waters": 30.2, "total with 12 outer waters": -42.2}, "species": [{"species": "[Co(H₂O)₆]²⁺", "spin": "quartet", "spins_tried": ["quartet"], "ωB97M-V_⟨S²⟩": 3.754, "coordination_number": 6, "shape": "octahedral", "bonds_to_the_centre": [{"donor": "H₂O", "B3LYP-D4_lengths_Å": [2.112, 2.113, 2.113, 2.126, 2.126, 2.126], "ωB97M-V_bond_orders": [0.16, 0.16, 0.16, 0.16, 0.16, 0.16]}], "ωB97M-V_charges_e": {"Co": 1.44, "H₂O, on average": 0.09}, "ωB97M-V_spin_on_the_centre": 2.8, "most_positive_proton": {"on": "O", "ωB97M-V_charge_e": 0.436, "B3LYP-D4_bond_length_Å": 0.971}, "ωB97M-V_levels_eV": {"highest filled": -10.672, "lowest empty": 0.311}, "ωB97M-V_dipole_D": 8.37, "ωB97M-V_SMD_solvation_energy_kJ_per_mol": -928.8, "B3LYP-D4_zero_point_energy_kJ_per_mol": 384.8, "B3LYP-D4_symmetric_stretch_of_the_bonds_to_the_centre_cm⁻¹": 346, "symmetry_number": 24, "searched": {"relaxations by the learned potential": 396, "constitutions ranked by DFT": 13, "forms that DFT began to relax": 12}, "other_forms": [{"form": "[Co(H₂O)₅]²⁺", "spin": "quartet", "shape": "trigonal bipyramidal", "donors": {"H₂O": 5}, "free_energy_above_it_with_no_outer_waters_kJ_per_mol": {"ωB97M-V": 27.5, "PBE0-D3(BJ)": 23.6, "r²SCAN-D4": 29.8, "LC-ωPBE-D3(BJ)": 21.7}}], "its_clusters_with_outer_waters": [{"hydrogen_bonds_given_to_the_outer_waters": 12, "hydrogen_bonds_taken_from_them": 6, "ωB97M-V_charge_on_them_e": 0.52, "B3LYP-D4_bonds_to_the_centre_Å": {"H₂O": [2.138, 2.142, 2.143, 2.153, 2.156, 2.156]}, "ωB97M-V_chemical_potential_less_that_with_no_outer_waters_kJ_per_mol": -12.3}, {"hydrogen_bonds_given_to_the_outer_waters": 12, "hydrogen_bonds_taken_from_them": 3, "ωB97M-V_charge_on_them_e": 0.63, "B3LYP-D4_bonds_to_the_centre_Å": {"H₂O": [2.072, 2.134, 2.137, 2.148, 2.15, 2.172]}, "ωB97M-V_chemical_potential_less_that_with_no_outer_waters_kJ_per_mol": -23.4}, {"hydrogen_bonds_given_to_the_outer_waters": 12, "hydrogen_bonds_taken_from_them": 4, "ωB97M-V_charge_on_them_e": 0.59, "B3LYP-D4_bonds_to_the_centre_Å": {"H₂O": [2.073, 2.13, 2.151, 2.156, 2.162, 2.167]}, "ωB97M-V_chemical_potential_less_that_with_no_outer_waters_kJ_per_mol": -14.9}]}, {"species": "C₃H₆NO₂⁻", "spin": "singlet", "most_positive_proton": {"on": "N", "ωB97M-V_charge_e": 0.297, "B3LYP-D4_bond_length_Å": 1.021}, "ωB97M-V_most_negative_donor's_charge_e": -0.79, "ωB97M-V_levels_eV": {"highest filled": -9.236, "lowest empty": 1.227}, "ωB97M-V_dipole_D": 9.16, "ωB97M-V_SMD_solvation_energy_kJ_per_mol": -305.6, "B3LYP-D4_zero_point_energy_kJ_per_mol": 248.9, "symmetry_number": 1, "searched": {"relaxations by the learned potential": 176, "constitutions ranked by DFT": 1, "forms that DFT began to relax": 5}, "its_clusters_with_outer_waters": [{"hydrogen_bonds_given_to_the_outer_waters": 0, "hydrogen_bonds_taken_from_them": 6, "ωB97M-V_charge_on_them_e": -0.46, "ωB97M-V_chemical_potential_less_that_with_no_outer_waters_kJ_per_mol": -20.6}, {"hydrogen_bonds_given_to_the_outer_waters": 0, "hydrogen_bonds_taken_from_them": 6, "ωB97M-V_charge_on_them_e": -0.46, "ωB97M-V_chemical_potential_less_that_with_no_outer_waters_kJ_per_mol": -15.7}, {"hydrogen_bonds_given_to_the_outer_waters": 0, "hydrogen_bonds_taken_from_them": 6, "ωB97M-V_charge_on_them_e": -0.47, "ωB97M-V_chemical_potential_less_that_with_no_outer_waters_kJ_per_mol": -18.3}]}, {"species": "[Co(C₃H₆NO₂)(H₂O)₄]⁺", "spin": "quartet", "spins_tried": ["quartet"], "ωB97M-V_⟨S²⟩": 3.755, "coordination_number": 6, "shape": "octahedral", "opposite_each_other": ["H₂O and H₂O", "H₂O and amine N of C₃H₆NO₂", "H₂O and carboxyl O of C₃H₆NO₂"], "bonds_to_the_centre": [{"donor": "carboxyl O of C₃H₆NO₂", "B3LYP-D4_lengths_Å": [2.035], "ωB97M-V_bond_orders": [0.21]}, {"donor": "amine N of C₃H₆NO₂", "B3LYP-D4_lengths_Å": [2.11], "ωB97M-V_bond_orders": [0.23]}, {"donor": "H₂O", "B3LYP-D4_lengths_Å": [2.158, 2.164, 2.168, 2.174], "ωB97M-V_bond_orders": [0.14, 0.14, 0.14, 0.14]}], "ωB97M-V_charges_e": {"Co": 1.4, "C₃H₆NO₂": -0.73, "H₂O, on average": 0.08}, "ωB97M-V_spin_on_the_centre": 2.78, "most_positive_proton": {"on": "O", "ωB97M-V_charge_e": 0.433, "B3LYP-D4_bond_length_Å": 0.971}, "ωB97M-V_levels_eV": {"highest filled": -9.458, "lowest empty": 0.528}, "ωB97M-V_dipole_D": 15.63, "ωB97M-V_SMD_solvation_energy_kJ_per_mol": -399.4, "B3LYP-D4_zero_point_energy_kJ_per_mol": 515.9, "symmetry_number": 1, "searched": {"relaxations by the learned potential": 220, "constitutions ranked by DFT": 32, "forms that DFT began to relax": 9}, "other_forms": [{"form": "[Co(C₃H₆NO₂)(H₂O)₃]⁺", "spin": "quartet", "shape": "trigonal bipyramidal", "donors": {"amine N of C₃H₆NO₂": 1, "carboxyl O of C₃H₆NO₂": 1, "H₂O": 3}, "free_energy_above_it_with_no_outer_waters_kJ_per_mol": {"ωB97M-V": 16.7, "PBE0-D3(BJ)": 11.7, "r²SCAN-D4": 16.5, "LC-ωPBE-D3(BJ)": 10.9}}, {"form": "[Co(C₃H₇NO₂)(OH)(H₂O)₄]⁺", "spin": "quartet", "shape": "octahedral", "donors": {"carboxyl O of C₃H₇NO₂": 1, "H₂O": 4, "OH": 1}, "the_ligands'_movable_protons_are_on": {"amine N": 1}, "free_energy_above_it_with_no_outer_waters_kJ_per_mol": {"ωB97M-V": 32.7, "PBE0-D3(BJ)": 27.8, "r²SCAN-D4": 17.7, "LC-ωPBE-D3(BJ)": 37.0}}], "B3LYP-D4_harmonic_wavenumbers_cm⁻¹": "35 47 58 82 92 98 114 120 128 134 137 149 158 177 201 221 234 263 291 308 316 352 389 396 408 413 422 485 523 538 552 566 606 623 716 873 897 977 1001 1087 1108 1154 1276 1309 1343 1398 1409 1428 1468 1580 1584 1586 1589 1592 1597 3035 3045 3102 3114 3468 3538 3753 3755 3755 3756 3827 3830 3830 3831", "B3LYP-D4_atoms_Å": "Co 0.000 0.000 0.000; N 1.411 1.535 0.324; C 1.133 2.324 1.544; C -0.252 2.962 1.514; C -1.443 2.022 1.694; O -1.331 0.799 1.317; O -2.492 2.475 2.196; H 2.347 1.126 0.389; H 1.441 2.164 -0.484; H 1.226 1.651 2.410; H 1.887 3.119 1.663; H -0.315 3.734 2.294; H -0.398 3.487 0.552; O -1.409 -1.576 -0.464; O -0.859 1.049 -1.700; O 0.758 -1.350 1.518; O 1.423 -0.977 -1.295; H -2.337 -1.324 -0.333; H -1.283 -2.369 0.082; H -1.805 1.244 -1.599; H -0.452 1.897 -1.939; H 1.726 -1.373 1.589; H 0.446 -1.114 2.407; H 1.609 -0.517 -2.130; H 1.188 -1.884 -1.550", "its_clusters_with_outer_waters": [{"hydrogen_bonds_given_to_the_outer_waters": 9, "hydrogen_bonds_taken_from_them": 5, "ωB97M-V_charge_on_them_e": 0.28, "B3LYP-D4_bonds_to_the_centre_Å": {"amine N of C₃H₆NO₂": [2.13], "carboxyl O of C₃H₆NO₂": [2.132], "H₂O": [2.121, 2.145, 2.153, 2.191]}, "ωB97M-V_chemical_potential_less_that_with_no_outer_waters_kJ_per_mol": -23.0}], "the_first_cluster's_B3LYP-D4_atoms_Å": "Co 0.000 0.000 0.000; N 0.952 1.844 0.479; C 0.687 2.274 1.869; C -0.759 2.716 2.045; C -1.814 1.691 1.663; O -1.467 0.479 1.471; O -3.008 2.079 1.547; H 1.955 1.690 0.357; H 0.699 2.595 -0.171; H 0.917 1.431 2.535; H 1.348 3.109 2.155; H -0.936 2.976 3.102; H -0.957 3.636 1.473; O -0.997 -1.860 -0.387; O -1.283 0.969 -1.488; O 1.191 -1.066 1.443; O 1.478 -0.434 -1.459; H -1.918 -1.794 -0.762; H -1.096 -2.441 0.406; H -2.237 0.903 -1.238; H -1.107 1.949 -1.520; H 1.523 -1.948 1.140; H 0.629 -1.252 2.231; H 1.489 0.126 -2.277; H 1.427 -1.365 -1.769; O -3.094 4.365 -0.018; H -3.911 4.325 -0.538; H -3.146 3.597 0.599; O 0.893 -3.101 -1.861; H 0.051 -2.785 -1.448; H 0.650 -3.639 -2.629; O -3.931 0.855 -0.692; H -3.741 1.258 0.194; H -4.536 1.463 -1.141; O 2.083 -3.509 0.583; H 3.050 -3.550 0.524; H 1.766 -3.511 -0.349; O -0.868 3.624 -1.459; H -0.889 4.041 -2.333; H -1.673 3.957 -0.988; O -4.101 -3.579 0.667; H -3.961 -2.990 -0.113; H -4.404 -4.423 0.301; O 1.418 1.044 -3.737; H 2.045 0.728 -4.405; H 0.532 0.749 -4.050; O -1.213 0.214 -4.089; H -1.293 0.493 -3.138; H -1.694 0.889 -4.592; O -0.771 -1.426 3.372; H -1.151 -0.680 2.861; H -1.126 -2.219 2.913; O -2.948 -1.947 -3.998; H -2.285 -1.221 -4.096; H -2.462 -2.761 -4.200; O -1.598 -3.504 1.720; H -1.180 -4.378 1.730; H -2.528 -3.644 1.403; O -3.504 -1.780 -1.322; H -3.382 -1.858 -2.300; H -3.777 -0.852 -1.140"}], "run_times": ["a search by a learned potential (OrbMol-v2, with a cheap continuum), with single points by B3LYP-D4 in C-PCM water in PySCF, 4 runs (3 to 22 atoms): 18 to 286 s each on 8 vCPUs (AMD EPYC).", "relaxation of the likeliest forms by B3LYP-D4 in C-PCM water, in PySCF, 2 runs (22 atoms): 819 to 1,046 s each on 8 vCPUs (AMD EPYC, Intel Xeon).", "a search by a learned potential (OrbMol-v2, with a cheap continuum), with single points and forces by B3LYP-D4 in C-PCM water in PySCF (22 atoms): 264 s on 8 vCPUs (AMD EPYC).", "relaxation of the likeliest forms by B3LYP-D4 in C-PCM water, in PySCF, 2 runs (3 to 12 atoms): 17 to 199 s each on 4 vCPUs (AMD EPYC).", "vibrations by B3LYP-D4 in C-PCM water, in PySCF, 2 runs (3 to 12 atoms): 5 to 190 s each on 4 vCPUs (AMD EPYC).", "def2-TZVPD single points in PySCF, in four functionals in SMD water, and in ωB97M-V also in C-PCM and a vacuum, 14 runs (3 to 28 atoms): 11 to 2,484 s each on 4 vCPUs (AMD EPYC, Intel Xeon).", "vibrations by B3LYP-D4 in C-PCM water, in PySCF, 6 runs (16 to 28 atoms): 251 to 2,070 s each on 16 vCPUs (AMD EPYC, Intel Xeon).", "a search of outer waters by a learned potential (OrbMol-v2, with a cheap continuum), 7 runs (48 to 61 atoms): 503 to 1,030 s each on 32 vCPUs (AMD EPYC, Intel Xeon).", "relaxation with outer waters by B3LYP-D4 in C-PCM water, in PySCF, 6 runs (48 to 55 atoms): 413 to 1,806 s each on 16 vCPUs (AMD EPYC, Intel Xeon).", "vibrations with outer waters by B3LYP-D4 in C-PCM water, in PySCF, 17 runs (48 to 61 atoms): 1,474 to 2,512 s each on 32 vCPUs (AMD EPYC, Intel Xeon).", "def2-TZVPD single points in PySCF, in three functionals in SMD water, 6 runs (48 to 55 atoms): 660 to 1,709 s each on 16 vCPUs (AMD EPYC).", "a search by a learned potential (OrbMol-v2, with a cheap continuum), with single points and forces by B3LYP-D4 in C-PCM water in PySCF (28 atoms): 1,672 s on 16 vCPUs (AMD EPYC).", "relaxation of the likeliest forms by B3LYP-D4 in C-PCM water, in PySCF, 2 runs (28 atoms): 475 to 2,054 s each on 16 vCPUs (AMD EPYC).", "relaxation with outer waters by B3LYP-D4 in C-PCM water, in PySCF (61 atoms): 3,653 s on 32 vCPUs (AMD EPYC).", "def2-TZVPD single points in PySCF, in three functionals in SMD water (61 atoms): 1,222 s on 32 vCPUs (AMD EPYC)."]}